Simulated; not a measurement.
{"series": "Defects on Al's site in AlP, at a charge of 0, as scatterers of heat", "what_changes": "the guest", "about": "These values are gathered from the members' own records, and the series may have further members that aren't given here. A pair of members is compared in the methods that have both. The methods disagree on it if two put it in opposite orders, each by more than any stated margin, and it's otherwise too close to tell if one is within that margin. Signs are counted likewise. A percentage is null where the mean size is within the margin. Agreement between methods doesn't show that they're right.", "quantities": [{"quantity": "the thermal resistivity that 1e20 defects per cm³ add at 300 K, in m K/kW", "methods_and_checks": ["Each value is from VASP's force constants in that method, our T-matrix for one defect, and phono3py's Boltzmann equation, with our own sum over the three lowest branches. HSE06 and PBEsol take part of their force constants from r²SCAN, so the three aren't independent. Scattering by free carriers is left out, and for dopants that give them the measured added resistivity is typically four times r²SCAN's. For other impurities r²SCAN's is typically off by a factor of 1.6, either way. Both missed our pass mark of 1.5. Defects nearly always lower the conductivity, so the tally of signs says little here."], "members": [{"member": "B", "r²SCAN": 4.59, "HSE06": 4.68, "PBEsol": 4.73}, {"member": "Fe", "r²SCAN": 5.85, "HSE06": 5.96, "PBEsol": 6.2}, {"member": "Ga", "r²SCAN": 6.36, "HSE06": 6.27, "PBEsol": 6.51}, {"member": "As", "r²SCAN": 16.7, "HSE06": 17.4, "PBEsol": 16.8}, {"member": "Y", "r²SCAN": 13.2, "HSE06": 13.0, "PBEsol": 14.8}, {"member": "In", "r²SCAN": 11.3, "HSE06": 11.2, "PBEsol": 12.3}, {"member": "Sb", "note": "It's rough in HSE06 and PBEsol, for a reason that its own record gives.", "r²SCAN": 23.2, "HSE06": 25.6, "PBEsol": 24.5}, {"member": "La", "r²SCAN": 16.2, "HSE06": 15.9, "PBEsol": 18.4}, {"member": "Ta", "r²SCAN": 15.5, "HSE06": 15.4, "PBEsol": 17.9}], "agreement": {"all methods": {"on_each_member's_sign": {"agree": 9, "disagree": 0}, "on_each_pair's_order": {"agree": 34, "disagree": 2}}, "HSE06 against r²SCAN": {"on_each_member's_sign": {"agree": 9, "disagree": 0}, "on_each_pair's_order": {"agree": 36, "disagree": 0}, "mean_difference": 0.279, "mean_absolute_difference_as_percent_of_the_mean_size": 3.6, "mean_absolute_difference_in_changes_between_members_as_percent_of_their_mean_size": 10.8}, "PBEsol against r²SCAN": {"on_each_member's_sign": {"agree": 9, "disagree": 0}, "on_each_pair's_order": {"agree": 34, "disagree": 2}, "mean_difference": 1.03, "mean_absolute_difference_as_percent_of_the_mean_size": 8.2, "mean_absolute_difference_in_changes_between_members_as_percent_of_their_mean_size": 14.7}}}, {"quantity": "the fall in the conductivity, as a mean over directions, at 300 K with 1e20 defects per cm³, in per cent", "methods_and_checks": ["Each value is from VASP's force constants in that method, our T-matrix for one defect, and phono3py's Boltzmann equation, with our own sum over the three lowest branches. HSE06 and PBEsol take part of their force constants from r²SCAN, so the three aren't independent. Scattering by free carriers is left out, and for dopants that give them the measured added resistivity is typically four times r²SCAN's. For other impurities r²SCAN's is typically off by a factor of 1.6, either way. Both missed our pass mark of 1.5. Defects nearly always lower the conductivity, so the tally of signs says little here."], "members": [{"member": "B", "r²SCAN": 33.0, "HSE06": 33.4, "PBEsol": 28.5}, {"member": "Fe", "r²SCAN": 38.6, "HSE06": 38.9, "PBEsol": 34.3}, {"member": "Ga", "r²SCAN": 40.6, "HSE06": 40.1, "PBEsol": 35.4}, {"member": "As", "r²SCAN": 64.1, "HSE06": 65.1, "PBEsol": 58.6}, {"member": "Y", "r²SCAN": 58.6, "HSE06": 58.1, "PBEsol": 55.6}, {"member": "In", "r²SCAN": 54.8, "HSE06": 54.5, "PBEsol": 50.9}, {"member": "Sb", "note": "It's rough in HSE06 and PBEsol, for a reason that its own record gives.", "r²SCAN": 71.4, "HSE06": 73.2, "PBEsol": 67.3}, {"member": "La", "r²SCAN": 63.6, "HSE06": 63.0, "PBEsol": 60.8}, {"member": "Ta", "r²SCAN": 62.5, "HSE06": 62.2, "PBEsol": 60.1}], "agreement": {"margin": 1.0, "all methods": {"on_each_member's_sign": {"agree": 9, "disagree": 0}, "on_each_pair's_order": {"agree": 33, "disagree": 2, "too_close_to_tell": 1}}, "HSE06 against r²SCAN": {"on_each_member's_sign": {"agree": 9, "disagree": 0}, "on_each_pair's_order": {"agree": 34, "disagree": 0, "too_close_to_tell": 2}, "mean_difference": 0.144, "mean_absolute_difference_as_percent_of_the_mean_size": 1.2, "mean_absolute_difference_in_changes_between_members_as_percent_of_their_mean_size": 5.8}, "PBEsol against r²SCAN": {"on_each_member's_sign": {"agree": 9, "disagree": 0}, "on_each_pair's_order": {"agree": 33, "disagree": 1, "too_close_to_tell": 2}, "mean_difference": -3.97, "mean_absolute_difference_as_percent_of_the_mean_size": 7.3, "mean_absolute_difference_in_changes_between_members_as_percent_of_their_mean_size": 8.1}}}, {"quantity": "the guest's mean stiffness against being moved alone, as a change in per cent from that of the atom that it replaces", "methods_and_checks": ["Each value is from VASP's force constants in that method, our T-matrix for one defect, and phono3py's Boltzmann equation, with our own sum over the three lowest branches. HSE06 and PBEsol take part of their force constants from r²SCAN, so the three aren't independent. Scattering by free carriers is left out, and for dopants that give them the measured added resistivity is typically four times r²SCAN's. For other impurities r²SCAN's is typically off by a factor of 1.6, either way. Both missed our pass mark of 1.5."], "members": [{"member": "B", "r²SCAN": -5.0, "HSE06": 2.0, "PBEsol": 3.0}, {"member": "Fe", "r²SCAN": -14.0, "HSE06": -13.0, "PBEsol": -8.0}, {"member": "Ga", "r²SCAN": -9.0, "HSE06": -8.0, "PBEsol": -8.0}, {"member": "As", "r²SCAN": -22.0, "HSE06": -16.0, "PBEsol": -17.0}, {"member": "Y", "r²SCAN": -2.0, "HSE06": -2.0, "PBEsol": -2.0}, {"member": "In", "r²SCAN": -9.0, "HSE06": -8.0, "PBEsol": -9.0}, {"member": "Sb", "note": "It's rough in HSE06 and PBEsol, for a reason that its own record gives.", "r²SCAN": -20.0, "HSE06": -17.0, "PBEsol": -19.0}, {"member": "La", "r²SCAN": -14.0, "HSE06": -13.0, "PBEsol": -14.0}, {"member": "Ta", "r²SCAN": 44.0, "HSE06": 43.0, "PBEsol": 52.0}], "agreement": {"margin": 2.0, "all methods": {"on_each_member's_sign": {"agree": 7, "disagree": 1, "too_close_to_tell": 1}, "on_each_pair's_order": {"agree": 30, "disagree": 1, "too_close_to_tell": 5}}, "HSE06 against r²SCAN": {"on_each_member's_sign": {"agree": 7, "disagree": 0, "too_close_to_tell": 2}, "on_each_pair's_order": {"agree": 32, "disagree": 1, "too_close_to_tell": 3}, "mean_difference": 2.11, "mean_absolute_difference_as_percent_of_the_mean_size": 15.1, "mean_absolute_difference_in_changes_between_members_as_percent_of_their_mean_size": 15.8}, "PBEsol against r²SCAN": {"on_each_member's_sign": {"agree": 7, "disagree": 1, "too_close_to_tell": 1}, "on_each_pair's_order": {"agree": 30, "disagree": 1, "too_close_to_tell": 5}, "mean_difference": 3.22, "mean_absolute_difference_as_percent_of_the_mean_size": 20.9, "mean_absolute_difference_in_changes_between_members_as_percent_of_their_mean_size": 21.1}}}]}